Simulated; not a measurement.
{"formula": "V2NiRh5", "space_group": "I4/mmm", "property": "magnetic moments under pressure", "method": {"name": "r²SCAN, from cells of slightly less and more volume with the shape and atoms relaxed, at 0 K", "program": "dft", "known_error": "In our tests of r²SCAN on three strongly magnetic metals, the net moment's fall with pressure was within 12% of the measured one in two of them, but three times too small in YFe₂, and in 29 crystals whose d ln m/d ln V was 1 or more, another meta-GGA found no magnetic order in half, and typically differed by a factor of two in the rest."}, "notes": ["The remaining notes are on the crystal's structure and ground state.", "r²SCAN can give a metal moments that are too large, or that the real one lacks, and can choose the wrong order."], "values": {"log_moment_slope_with_log_volume": 7.35, "hydrostatic_bulk_modulus_GPa": 265}, "structure": {"cell": {"a": 5.338, "c": 7.356}, "sites": [["V", "4c", 0, 0.5, 0], ["Ni", "2a", 0, 0, 0], ["Rh", "2b", 0, 0, 0.5], ["Rh", "8f", 0.25, 0.25, 0.25]], "relaxed_in": "r²SCAN", "starting_structure": "a calculated one from the Alexandria database"}, "ground_state": {"method": "r²SCAN", "program": "dft", "energy_above_hull_meV_per_atom": 26, "magnetic_order": "ferromagnetic"}, "notes_on_the_results": {"notes": ["With 2% less and more volume (steps of 0.02 in ln V), and the shape and atoms relaxed, in the same magnetic order, the pressure changes by +5.56 and −5.03 GPa, which is a bulk modulus of 265 GPa. Each 1% of volume changes a by 0.33% and c by 0.34%.", "The integral of the spin density's size, which is 0.21 μB per atom, changes by −13.05% when squeezed and by +16.33% when stretched, so d ln m/d ln V is 7.35. The net moment changes by −0.050 and +0.046 μB per formula unit."]}, "run_times": {"this_property": ["r²SCAN relaxation in a fixed cell, 5 runs (8 atoms, 10×10×10 k-mesh, spin-polarised, 1 step): 15 to 29 s each on 16 vCPUs (Intel Xeon), summing to 1.8 min."]}}